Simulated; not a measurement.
{"formula": "HgCdTe2", "space_group": "P-4m2", "property": "electronic permittivity and Born charges", "method": {"name": "HSE06 perturbation theory, with the ions held, on the structure from r²SCAN+rVV10", "program": "dft", "known_error": "In our tests of HSE06 on 19 crystals without moments, the electronic permittivity was typically 2% from the measured one, and at worst 35% too low."}, "notes": ["The indices and the reflectance, at normal incidence, hold well below the gap and above the vibrations, and the polarisability is by Clausius and Mossotti's relation. A single permittivity is a mean over directions, and the single index and the reflectance follow from the mean electronic permittivity. The principal indices are listed lowest first, and the birefringence is their spread.", "Tensors have x along a and y in the plane of a and b, and a Born tensor is that of the atom at its site's listed position, with a row for each direction of the field.", "The structure's stability wasn't tested in HSE06.", "The remaining notes are on the crystal's structure and ground state.", "The ground state's two gaps alone don't show whether spin–orbit coupling has inverted the bands.", "With spin–orbit coupling a gap in r²SCAN+rVV10 is usually too narrow, unless the bands are inverted, so it needn't be nearer the real one than the gap without."], "caution": "Some of these results are doubtful; see the notes after them.", "structure": {"cell": {"a": 4.615, "c": 6.511}, "sites": [["Hg", "1a", 0, 0, 0], ["Cd", "1c", 0.5, 0.5, 0.5], ["Te", "2g", 0, 0.5, 0.2511]], "relaxed_in": "r²SCAN+rVV10", "starting_structure": "an ordered model of a disordered alloy, made by putting other elements into a structure from the Materials Project or the Crystallography Open Database and relaxing it with the learned potential PET-OMat"}, "values": {"electronic_permittivity": 9.17, "refractive_index": 3.03, "principal_refractive_indices": [3.011, 3.036, 3.036], "birefringence": 0.025, "reflectance_below_the_gap": 0.253, "electronic_polarisability_Å3_per_formula_unit": 24.2, "electronic_permittivity_tensor": [[9.22, 0, 0], [0, 9.22, 0], [0, 0, 9.07]], "born_charges_e": [{"site": "Hg", "mean": 2.8, "tensor": [[2.88, 0, 0], [0, 2.88, 0], [0, 0, 2.65]]}, {"site": "Cd", "mean": 2.26, "tensor": [[2.19, 0, 0], [0, 2.19, 0], [0, 0, 2.4]]}, {"site": "Te", "mean": -2.53, "tensor": [[-2.36, 0, 0], [0, -2.71, 0], [0, 0, -2.52]]}]}, "ground_state": {"method": "r²SCAN+rVV10", "program": "dft", "energy_above_hull_meV_per_atom": 5, "magnetic_order": "none"}, "notes_on_the_results": {"notes": ["Where the gap without exact exchange is narrow or closed, as it is here, HSE06's electronic permittivity can be far off.", "Spin–orbit coupling more than halves the gap in r²SCAN+rVV10, so these values, which leave it out, may be far off.", "The remaining notes are on the crystal's structure and ground state.", "In r²SCAN+rVV10, a gap as narrow as this crystal's is often half the real one, or less."]}, "run_times": {"this_property": ["HSE06 single point (4 atoms, 64 k-points): 10 s on 16 vCPUs (AMD EPYC).", "HSE06 DFPT permittivity and Born charges with their ground state (4 atoms, 64 k-points): 3.1 min on 16 vCPUs (AMD EPYC).", "HSE06 DFPT permittivity and Born charges with their ground state (4 atoms, 216 k-points, 3,640-point non-uniform k-mesh for the field's response in a reduced basis, 3×3×3 k-mesh for the exact exchange in that response): 22 min on 32 vCPUs (Intel Xeon).", "Together these used 13 vCPU-hours."]}}